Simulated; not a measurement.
{"series": "Ru(cyclo[C(CH2CH2)CHCHCHCH])* → Ru* + cyclo[C(CH2CH2)CHCHCHCH]*, on the clean faces of conductors", "what_changes": "the face", "about": "These values are gathered from the members' own records, and the series may have further members that aren't given here. A pair of members is compared in the methods that have both. The methods disagree on it if two put it in opposite orders, each by more than any stated margin, and it's otherwise too close to tell if one is within that margin. Signs are counted likewise. A percentage is null where the mean size is within the margin. Agreement between methods doesn't show that they're right.", "quantities": [{"quantity": "the reaction's energy, in eV", "methods_and_checks": ["Plane-wave PAW DFT. rev-vdW-DF2 made the structures and vibrations, from starts that learned potentials proposed, and r²SCAN+rVV10, optB88-vdW and RPBE are single points on those structures. optB88-vdW is close kin to rev-vdW-DF2, so their agreement shows little, and RPBE has no dispersion, so it binds large fragments too weakly. A star marks what is adsorbed. Each fragment is alone in its cell on a clean face, where a film that grows is crowded and rough. Energies are electronic, with no zero-point energy unless they say so. Against 9 binding energies of H, O and small molecules on Ru, Rh and Ir, derived from measurements, the mean absolute error was 0.33 eV (29% of the mean size) in rev-vdW-DF2, 0.49 (43%) in r²SCAN+rVV10, 0.33 (29%) in optB88-vdW and 0.29 (25%) in RPBE. In rev-vdW-DF2, all of them were too strong. RPBE's error is mostly that of NH₃ and two alkanes, which it binds too weakly or not at all. In rev-vdW-DF2, 7 differences between them of over 0.2 eV (0.61 on average) were 25% off, and 100% had the right sign. So rev-vdW-DF2 missed our pass mark (0.2 eV and 25%, with differences under 50% off and 85% right in sign). Trends between faces are barely tested. No measured case had a halogen, a precursor or a large ligand, or was on Mo or a compound. In all 26 whole reactions that were checked against tabulated enthalpies (of metal halides, carbonyls and RuO₄), all four methods put the way from the gaseous precursor to the film too far uphill, by a mean 1.6 to 1.9 eV a molecule (47% to 57% of the mean size). Their spread doesn't show this error, and how it's shared among the steps is unknown."], "members": [{"member": "Ru(10-11)", "rev-vdW-DF2": -0.2, "r²SCAN+rVV10": -0.19, "optB88-vdW": -0.07, "RPBE": 0.38}, {"member": "RuAl(110)", "rev-vdW-DF2": 0.65, "r²SCAN+rVV10": 0.75, "optB88-vdW": 0.7, "RPBE": 0.97}], "agreement": {"margin": 0.05, "all methods but RPBE": {"on_each_member's_sign": {"agree": 2, "disagree": 0}, "on_each_pair's_order": {"agree": 1, "disagree": 0}}, "all methods": {"on_each_member's_sign": {"agree": 1, "disagree": 1}, "on_each_pair's_order": {"agree": 1, "disagree": 0}}, "r²SCAN+rVV10 against rev-vdW-DF2": {"on_each_member's_sign": {"agree": 2, "disagree": 0}, "on_each_pair's_order": {"agree": 1, "disagree": 0}, "mean_difference": 0.055, "mean_absolute_difference_as_percent_of_the_mean_size": 12.9, "mean_absolute_difference_in_changes_between_members_as_percent_of_their_mean_size": 10.6}, "optB88-vdW against rev-vdW-DF2": {"on_each_member's_sign": {"agree": 2, "disagree": 0}, "on_each_pair's_order": {"agree": 1, "disagree": 0}, "mean_difference": 0.09, "mean_absolute_difference_as_percent_of_the_mean_size": 21.2, "mean_absolute_difference_in_changes_between_members_as_percent_of_their_mean_size": 9.4}, "RPBE against rev-vdW-DF2": {"on_each_member's_sign": {"agree": 1, "disagree": 1}, "on_each_pair's_order": {"agree": 1, "disagree": 0}, "mean_difference": 0.45, "mean_absolute_difference_as_percent_of_the_mean_size": 105.9, "mean_absolute_difference_in_changes_between_members_as_percent_of_their_mean_size": 30.6}}}, {"quantity": "the barrier, as the rise from the reactants to the highest of them, the top and the products, in eV", "methods_and_checks": ["Plane-wave PAW DFT. rev-vdW-DF2 made the structures and vibrations, from starts that learned potentials proposed, and r²SCAN+rVV10, optB88-vdW and RPBE are single points on those structures. optB88-vdW is close kin to rev-vdW-DF2, so their agreement shows little, and RPBE has no dispersion, so it binds large fragments too weakly. A star marks what is adsorbed. Each fragment is alone in its cell on a clean face, where a film that grows is crowded and rough. Energies are electronic, with no zero-point energy unless they say so. Against 15 barriers of small molecules on Ru, Rh, Ir and NiAl, derived from measurements (three are those of functionals that match molecular beams, one of them RPBE), the mean absolute error was 0.41 eV (46% of the mean size) in rev-vdW-DF2, 0.50 (55%) in r²SCAN+rVV10, 0.35 (39%) in optB88-vdW and 0.16 (18%) in RPBE. On average rev-vdW-DF2 put the 7 from the gas 0.56 eV (77%) too low, the 5 splittings on the surface 0.29 eV (31%) too low and the 3 recombinations 0.28 eV (22%) too high. In rev-vdW-DF2, 29 differences between them of over 0.2 eV (0.87 on average) were 58% off, and 86% had the right sign. So rev-vdW-DF2 missed our pass mark (0.2 eV and 25%, with differences under 50% off and 85% right in sign). RPBE met it. Trends between faces are barely tested. No measured case had a halogen, a precursor or a large ligand, or was on Mo or a silicide. In all 26 whole reactions that were checked against tabulated enthalpies (of metal halides, carbonyls and RuO₄), all four methods put the way from the gaseous precursor to the film too far uphill, by a mean 1.6 to 1.9 eV a molecule (47% to 57% of the mean size). Their spread doesn't show this error, and how it's shared among the steps is unknown."], "members": [{"member": "Ru(10-11)", "rev-vdW-DF2": 1.4, "r²SCAN+rVV10": 1.47, "optB88-vdW": 1.49, "RPBE": 2.04}, {"member": "RuAl(110)", "note": "On a rigid slab the saddle has no imaginary mode, so its lowest one is left out of the rates. ", "rev-vdW-DF2": 1.47, "r²SCAN+rVV10": 1.71, "optB88-vdW": 1.33, "RPBE": 1.65}], "agreement": {"margin": 0.05, "all methods but RPBE": {"on_each_member's_sign": {"agree": 2, "disagree": 0}, "on_each_pair's_order": {"agree": 0, "disagree": 1}}, "all methods": {"on_each_member's_sign": {"agree": 2, "disagree": 0}, "on_each_pair's_order": {"agree": 0, "disagree": 1}}, "r²SCAN+rVV10 against rev-vdW-DF2": {"on_each_member's_sign": {"agree": 2, "disagree": 0}, "on_each_pair's_order": {"agree": 1, "disagree": 0}, "mean_difference": 0.155, "mean_absolute_difference_as_percent_of_the_mean_size": 10.8, "mean_absolute_difference_in_changes_between_members_as_percent_of_their_mean_size": 242.9}, "optB88-vdW against rev-vdW-DF2": {"on_each_member's_sign": {"agree": 2, "disagree": 0}, "on_each_pair's_order": {"agree": 0, "disagree": 1}, "mean_difference": -0.025, "mean_absolute_difference_as_percent_of_the_mean_size": 8.0, "mean_absolute_difference_in_changes_between_members_as_percent_of_their_mean_size": 328.6}, "RPBE against rev-vdW-DF2": {"on_each_member's_sign": {"agree": 2, "disagree": 0}, "on_each_pair's_order": {"agree": 0, "disagree": 1}, "mean_difference": 0.41, "mean_absolute_difference_as_percent_of_the_mean_size": 28.6, "mean_absolute_difference_in_changes_between_members_as_percent_of_their_mean_size": 657.1}}}]}